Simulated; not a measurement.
{"material": "5 layers of InSe, stacked as AbbA BccB CaaC AbbA BccB", "series": ["5 layers of InSe: the stacking changes", "InSe in rhombohedral (ABC) stacking: the number of layers changes"], "method": "Plane-wave PAW DFT in VASP, with static nuclei and a dipole correction, for a free-standing stack. It's relaxed in r²SCAN+rVV10 at 380 eV and 9×9 k-points, and again in each of rev-vdW-DF2, optB86b-vdW and LDA, on that method's own lattice. The lattice is the lone layer's. HSE06-D3(BJ) gives single points on the r²SCAN+rVV10 structures, at 350 eV and 6×6 k-points. Levels are generalised Kohn–Sham ones, on the mesh and the lines of symmetry, or for HSE06 on its mesh and at the main method's edges and valleys. Spin–orbit coupling is left out unless it's named, and starts with spin were tried in r²SCAN+rVV10. Each layer's type of structure is assumed, and it may never have been made in that form. The stacking is chosen, and keeps its threefold symmetry. It needn't be the lowest. The FFT grids are set by hand, so that compared runs share them, and VASP warns wherever one is under its accurate size.", "definitions": "A stacking's letters are its planes' sites from the bottom, with capitals for the anions and a space between layers. Two layers are parallel if the sites run the same way from the first plane of each to its second. The binding energy is against the layers alone on the same lattice, per area of one interface, and a spacing is between the facing planes of atoms. The potential's step is the electrostatic potential in the vacuum above less that below, and so is positive where the dipole points up. An electron's vacuum level is that much higher below than above. The polarisation is the dipole per area, which is ε₀ times the step. The moved electrons are those that cross the middle of a gap as the layers are put together.", "known_errors": ["Against measurements, r²SCAN+rVV10's mean absolute error, as a share of their mean, is 16% for the steps of BN's and four dichalcogenides' parallel stacks of 2 to 6 layers (chiefly Wang et al., arXiv:2108.07659, and Cao et al., arXiv:2407.20303; 14 values, mostly too low; 18% in changes between like cases, with 13 of 16 the right way; mark met); 0.3% for hexagonal layers' lattice constants, against their bulk crystals' (11 values, mostly too high; 2.2% in changes between like cases, with 53 of 53 the right way; mark met); 1.6% for the distances between layers' middles, against their bulk crystals' (13 values, mostly too high; 3.4% in changes between like cases, with 67 of 67 the right way; mark met). The marks are our own, and were set beforehand.", "r²SCAN+rVV10's steps are 10% off measured ones in bilayers and 20% in thicker stacks, for BN and dichalcogenides. It puts MoS₂'s above those of WS₂, MoSe₂ and WSe₂, where the one study of all four puts it lowest.", "The LDA has no long-range dispersion. Its binding energies in an early sample of bilayers differ from r²SCAN+rVV10's by 34% (144 cases, mostly below, and 50% at worst).", "Band edges and gaps weren't checked against measurements. These methods' gaps, HSE06's included, are usually under a free layer's quasiparticle gap."], "doubts": ["Some of these results are doubtful; see the notes after them."], "layers": [{"layer": "InSe", "structure": "of GaSe's type", "r²SCAN+rVV10": {"own_lattice_constant_A": 4.005, "strain_percent": 0.0, "size_of_its_own_step_V": 0.0}}], "each_layer_against_the_one_below": ["parallel", "parallel", "parallel", "parallel"], "lattice_constant_A": {"r²SCAN+rVV10": 4.005, "rev-vdW-DF2": 4.035, "optB86b-vdW": 4.022, "LDA": 3.951}, "binding_energy_meV_per_A2": {"r²SCAN+rVV10": 14.89, "LDA": 10.2}, "spacings_from_the_bottom_A": {"r²SCAN+rVV10": [3.119, 3.11, 3.11, 3.121], "rev-vdW-DF2": [3.01, 3.007, 3.007, 3.011], "optB86b-vdW": [3.011, 3.009, 3.009, 3.012], "LDA": [2.869, 2.869, 2.87, 2.869]}, "potential's_step_mV": {"r²SCAN+rVV10": -1.9, "rev-vdW-DF2": -21.8, "optB86b-vdW": -25.7, "LDA": -41.3}, "methods_agree_on_its_sign": "too small to tell in some", "polarisation_pC_per_m": {"r²SCAN+rVV10": -0.017, "rev-vdW-DF2": -0.193, "optB86b-vdW": -0.228, "LDA": -0.366}, "rise_of_the_mean_potential_at_the_atoms_from_each_layer_to_the_next_mV": {"r²SCAN+rVV10": [13.6, 0.7, -1.5, -15.5], "rev-vdW-DF2": [14.7, -2.2, -7.3, -28.2], "rev-vdW-DF2 with spin–orbit coupling": [14.7, -2.0, -7.3, -28.3], "optB86b-vdW": [12.7, -3.8, -7.9, -27.6], "LDA": [8.4, -6.8, -12.2, -33.1]}, "electrons_moved_up_across_each_gap_1e12_per_cm2": {"r²SCAN+rVV10": [0.19, 0.28, 0.3, 0.42]}, "gap_eV": {"r²SCAN+rVV10": 1.095, "rev-vdW-DF2": 0.521, "rev-vdW-DF2 with spin–orbit coupling": 0.499, "optB86b-vdW": 0.597, "LDA": 0.592, "HSE06": 1.425}, "valence_and_conduction_edges_against_the_vacuum_above_eV": {"r²SCAN+rVV10": [-5.672, -4.577], "rev-vdW-DF2": [-5.596, -5.076], "rev-vdW-DF2 with spin–orbit coupling": [-5.565, -5.066], "optB86b-vdW": [-5.572, -4.975], "LDA": [-5.512, -4.92], "HSE06": [-5.874, -4.449]}, "their_places": {"r²SCAN+rVV10": ["0.07 of the way from Γ to K, with 10%, 25%, 31%, 24% and 10% on the layers from the bottom", "Γ, with 13%, 22%, 27%, 24% and 15% on the layers from the bottom"], "rev-vdW-DF2 with spin–orbit coupling": ["0.12 of the way from Γ to K, with 11%, 23%, 30%, 24% and 12% on the layers from the bottom", "Γ, with 16%, 20%, 22%, 22% and 20% on the layers from the bottom"], "HSE06": ["0.09 of the way from Γ to M, with 10%, 25%, 32%, 24% and 9% on the layers from the bottom", "Γ, with 12%, 22%, 27%, 24% and 14% on the layers from the bottom"]}, "r²SCAN+rVV10_structure": {"cell_A": [[3.4685, -2.0026, 0.0], [3.4685, 2.0026, 0.0], [0.0, 0.0, 54.0]], "fractional_positions": {"Se": "0.0000 0.0000 0.1372; 0.0000 0.0000 0.2362; 0.3333 0.3333 0.2939; 0.3333 0.3333 0.3929; 0.6667 0.6667 0.4505; 0.6667 0.6667 0.5495; 0.0000 0.0000 0.6071; 0.0000 0.0000 0.7060; 0.3333 0.3333 0.7638; 0.3333 0.3333 0.8629", "In": "0.3333 0.3333 0.1609; 0.3333 0.3333 0.2125; 0.6667 0.6667 0.3176; 0.6667 0.6667 0.3692; 0.0000 0.0000 0.4742; 0.0000 0.0000 0.5258; 0.3333 0.3333 0.6307; 0.3333 0.3333 0.6824; 0.6667 0.6667 0.7875; 0.6667 0.6667 0.8392"}}, "notes_on_the_results": {"doubts": ["At HSE06's coarser settings r²SCAN+rVV10's step is 1.3 mV, in place of -1.9, so HSE06's isn't given."]}, "run_times": ["r²SCAN+rVV10 relaxation in VASP, 3 runs (4 atoms): 139 to 314 s each on 8 vCPUs (AMD EPYC, Intel Xeon).", "r²SCAN+rVV10 relaxation in VASP (20 atoms): 1,618 s on 32 vCPUs (Intel Xeon).", "r²SCAN+rVV10 single point and bands in VASP (20 atoms): 1,035 s on 32 vCPUs (Intel Xeon).", "rev-vdW-DF2 relaxation in VASP, 2 runs (4 atoms): 170 to 180 s each on 8 vCPUs (AMD EPYC, Intel Xeon).", "rev-vdW-DF2 relaxation in VASP (20 atoms): 1,047 s on 16 vCPUs (Intel Xeon).", "rev-vdW-DF2 single point and bands in VASP (20 atoms): 677 s on 32 vCPUs (AMD EPYC).", "rev-vdW-DF2 single point and bands with spin–orbit coupling in VASP (20 atoms): 2,632 s on 32 vCPUs (AMD EPYC).", "optB86b-vdW relaxation in VASP, 2 runs (4 atoms): 99 to 178 s each on 8 vCPUs (AMD EPYC, Intel Xeon).", "optB86b-vdW relaxation in VASP (20 atoms): 1,387 s on 16 vCPUs (AMD EPYC).", "optB86b-vdW single point and bands in VASP (20 atoms): 460 s on 32 vCPUs (Intel Xeon).", "LDA relaxation in VASP, 2 runs (4 atoms): 37 to 49 s each on 8 vCPUs (AMD EPYC, Intel Xeon).", "LDA relaxation in VASP (20 atoms): 545 s on 16 vCPUs (AMD EPYC).", "LDA single point and bands in VASP (20 atoms): 333 s on 32 vCPUs (AMD EPYC).", "r²SCAN+rVV10 single points with spin in VASP (20 atoms): 2,266 s on 32 vCPUs (Intel Xeon).", "r²SCAN+rVV10 single points of the layers, together and alone, in VASP (20 atoms): 1,234 s on 32 vCPUs (AMD EPYC).", "HSE06-D3(BJ) single point in VASP (20 atoms): 3,469 s on 32 vCPUs (Intel Xeon)."]}